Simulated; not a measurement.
{"subject": "A step of wet etching: the Zr–N bond of Zr(OH)₃–NHZr(OH)₃, attacked in water by HCl, with 3 further water molecules", "context": "The cluster is a free molecule that stands for one site of the oxidised surface of a nitride of Zr, with no lattice to hold it. A metal starts with at most four neighbours here, fewer than it has in many solids, and so may react far more easily than its film. Its levels include its uptake of water, which is taken to be fast, so they aren't like for like with a nonmetal's. It can take up only the case's own few waters, which it shares with any second metal, so it may still have too few. The etchant is met in hydrochloric acid and the SC-2 clean. Clusters and etchants are crossed systematically, so this needn't be a workable etch, and one step's rate isn't a film's etch rate.", "cluster_smiles": "[OH][Zr]([OH])([OH])[NH:2][Zr:1]([OH])([OH])[OH]", "etchant_smiles": "[ClH:3]", "numbered_atoms": "1 is the centre, 2 leaves it, and 3 or an atom like it attacks. Protons on N, O, S and halogens are free to move, so the names are of the starting forms.", "total_charge": 0, "method": {"search": "A learned potential (OrbMol-v2), with a correction for the solvent that we fitted to DFT, searched at random for the complexes, intermediates and saddles, with protons passing directly or by way of the other molecules. It kept only paths on which the named etchant breaks the named bond, though a water may bind the centre too, and which leave the cluster's other bonds whole. So an attack by another of the molecules, on another bond or on a capping group may be faster. It also left out structures with a further bridge to a metal, which can be much lower. Most of that search ran on a quicker network that we taught to copy the potential, which then refined the lowest. A second search tried more of the waters on each metal, and other ways of sharing them and their protons, at the minima and saddles of the likelier paths, and a third did so again at those that then seemed to decide the barrier. DFT converged those that seemed clearly lower, and ωB97M-V chose among them. B3LYP-D4 binds each of a metal's ligands about 10 kJ/mol more weakly than ωB97M-V. That, and its liking for H₃O⁺, were then allowed for in choosing those forms, the paths and the side wells. All structures are closed shells, so no path by way of radicals, or of the solid's own electrons and holes, was searched.", "structures_and_vibrations": "B3LYP-D4 in PySCF, in a C-PCM continuum of water with SMD's radii (but at least 2 Å for metals), then converged the lowest candidates, followed each saddle downhill to both its ends by relaxations in short steps, and gave the vibrations, by differences of its forces. Its basis is def2-SVP on H to F, and def2-TZVP on heavier atoms without the main groups' f functions, with diffuse functions on N, chalcogens and halogens. Every structure, vibration and energy here is from DFT or beyond. ", "energies": "Final energies are single points by PySCF, in the def2-TZVPD basis with density fitting, in SMD's continuum of water at 25 °C, with SMD18's radii for Br and I and at least 2 Å for each metal. Elements past Kr have def2's scalar-relativistic core potentials, and there is no other relativity, no spin–orbit coupling and no counterpoise correction. The second continuum is C-PCM, with 1.2 times the van der Waals radii (1.32 Å for H, and at least 2.4 Å for metals) and no surface tensions. The values in a vacuum are on the same structures. There most ions with two or more negative charges don't bind their last electrons, which only the basis holds in. CCSD(T) is a composite estimate of its basis limit in a vacuum, with ωB97M-V's solvation energy added: Hartree–Fock in quadruple zeta, MP2's correlation extrapolated from triple and quadruple zeta (both by PySCF), and Psi4's DLPNO-CCSD(T) less its local MP2 in triple zeta, with its normal cut-offs, but for a tight one on pairs and looser ones on triples. The bases are jun-cc-pV(n+d)Z for H, B to F and Al to Cl, cc-pwCVnZ for the d block, and aug-cc-pwCVnZ less its highest diffuse shell for the heavier p block, with core potentials from Cu on. The d block's outer cores and the heavier p block's d shells are correlated, and other cores are frozen. On 14 small reactions of ours, the local approximation was 0.014 eV (0.6% of their mean size) from canonical CCSD(T) on average, and at most 0.04 eV (3%), and bound every complex a little too weakly.", "charges_and_bond_orders": "Charges, Wiberg's bond orders (both in intrinsic atomic orbitals) and frontier levels are ωB97M-V's in SMD. Atoms are numbered by their lines in that point's own structure, and angles are in degrees.", "free_energies": "A free energy adds to each method's energy the zero-point and thermal terms of a rigid rotor and harmonic oscillator, with Grimme's free-rotor entropy for soft modes, at 1 mol/L. Each state is the lowest arrangement that was found for it, with no symmetry number or entropy of conformers, so values are for one bond. Changes of conformer and of hydrogen bonds, the moves of protons away from an intermediate's centre or within the reactants' and products' complexes, and a metal's uptake of water are all taken to be fast.", "barriers_and_rates": "The barrier is the largest rise in free energy along the path, from the separate reactants, their complex, or any intermediate that is reached before that rise's top. B3LYP-D4, with estimated thermal terms, judges which minima off the path are so reached. But where such a minimum seemed deep enough to raise the barrier, and its way in lay within about 30 kJ/mol of that top, ωB97M-V at 25 °C settles it for all methods. Every method's barrier is along the path that is lowest by ωB97M-V, which needn't be its own lowest. Rates are Eyring's, with no tunnelling or recrossing. The continuum is that of pure water at 25 °C at every temperature, which is a rough stand-in for a hot or concentrated bath, and its own entropy is counted in the energy. Bringing molecules together costs a gas's entropy here, so a barrier from the separate reactants probably grows too fast with temperature, by roughly 15 kJ/mol in 100 K, and these rates give no reliable activation energy."}, "known_errors": "These calculations missed their check against measurements, in every method. On 31 measured rates of molecules in water, ωB97M-V's barriers are 13 kJ/mol (17%) off on average, which is over a hundredfold in rate. It orders 49 of 53 clearly different pairs of molecules' rates rightly, but its differences are about as far off as the measured ones are large. Against 19 etch rates of Si, Ge and their compounds, each taken as one site's barrier, it's 27 kJ/mol (30%) off, and orders only 16 of 21 clear pairs rightly, so it doesn't predict selectivities. Its 22 activation energies are 30 kJ/mol (51%) too low on average. No molecule tested an oxidation, fluoride's attack on Si, or any bond of Si or Ge but Si–O, and nothing tested HfO₂, ZrO₂, a low-k film or any III–V compound but AlN. For metals, ωB97M-V's barriers are 15 kJ/mol (29%) too low on average for eight exchanges on dissolved Al and Ga. Against nine etch rates of metals' oxides they are 44 (54%) too low, and order only 8 of 14 clear pairs rightly. In our own tests, three new searches in place of the one, with an earlier and less thorough way of following them up, moved 102 barriers by 4 kJ/mol (6%) on average, 13 of them by over 10, and by at most 26. Converging and vibrating the structures again in a triple-zeta basis on every atom moved 21 smaller cases' barriers by 1.2 kJ/mol (1.4%) on average, and by at most 4. The forces leave out the grid's response. Adding it, on a finer grid, moved 34 structures' free energies by 0.3 kJ/mol on average (0.4% of a typical barrier), and by at most 3.", "separate_reactants": {"about": "The zero of every level is the cluster alone at 1 mol/L, and the etchant together with its waters at 1 mol/L, each in the continuum. That leaves out the coming together of Cl⁻ and H₃O⁺ from a dilute bath, whose free energy is +22 kJ/mol by ωB97M-V at 1 mol/L, from three waters round each. The cluster's form has NH₂(Zr)(Zr) and O(Zr) in place of the named form's NH(Zr)(Zr) and OH(Zr), since none was found that is clearly lower by ωB97M-V. Its metal has taken up no more water there, so the other levels include any that it then binds.", "cluster": {"centre": "Zr6", "centre's_charge": 1.72, "centre's_neighbours": [{"atoms": "Zr6–N5", "group": "NH₂(Zr), which leaves", "length_ang": 2.279, "bond_order": 0.47, "charge": -0.98, "hydrogen_bonds_accepted": 0}, {"atoms": "Zr6–O7", "group": "OH", "length_ang": 2.017, "bond_order": 0.82, "charge": -0.89, "hydrogen_bonds_accepted": 0, "angle_from_the_leaving_atom": 110}, {"atoms": "Zr6–O8", "group": "O", "length_ang": 1.844, "bond_order": 1.51, "charge": -0.93, "hydrogen_bonds_accepted": 1, "angle_from_the_leaving_atom": 101}, {"atoms": "Zr6–O9", "group": "OH", "length_ang": 2.02, "bond_order": 0.82, "charge": -0.89, "hydrogen_bonds_accepted": 0, "angle_from_the_leaving_atom": 112}], "highest_filled_eV": -10.32, "lowest_empty_eV": 0.493}, "etchant_with_its_waters": {"molecules": "Cl⁻ + H₃O⁺ + 2 H₂O", "highest_filled_eV": -9.665}}, "mechanism": "binding first: the metal takes a new group, beside its waters or in place of one, and the bond breaks afterwards", "lowest_path_found": [{"point": "the reactants' complex", "molecules": "Zr₂H₁₄NO₉⁺ + Cl⁻", "free_energy_at_25_C_kJ_per_mol": {"ωB97M-V": -177.5, "PBE0-D3(BJ)": -151.1, "r²SCAN-D4": -161.2, "LC-ωPBE-D3(BJ)": -173.7, "ωB97M-V in C-PCM": -220.9}, "energy_without_thermal_terms_by_ωB97M-V_kJ_per_mol": -244.7, "centre": "Zr6", "centre's_charge": 1.73, "centre's_neighbours": [{"atoms": "Zr6–N5", "group": "NH₂(Zr), which leaves", "length_ang": 2.338, "bond_order": 0.4, "charge": -0.97, "hydrogen_bonds_accepted": 0}, {"atoms": "Zr6–O7", "group": "OH", "length_ang": 1.985, "bond_order": 0.92, "charge": -0.83, "hydrogen_bonds_accepted": 0, "angle_from_the_leaving_atom": 89}, {"atoms": "Zr6–O8", "group": "OH", "length_ang": 2.042, "bond_order": 0.74, "charge": -0.83, "hydrogen_bonds_accepted": 1, "angle_from_the_leaving_atom": 89}, {"atoms": "Zr6–O9", "group": "OH", "length_ang": 1.991, "bond_order": 0.91, "charge": -0.83, "hydrogen_bonds_accepted": 0, "angle_from_the_leaving_atom": 163}, {"atoms": "Zr6–O12", "group": "OH₂", "length_ang": 2.312, "bond_order": 0.32, "charge": -0.73, "hydrogen_bonds_accepted": 0, "angle_from_the_leaving_atom": 85}, {"atoms": "Zr6–O13", "group": "OH₂", "length_ang": 2.318, "bond_order": 0.31, "charge": -0.72, "hydrogen_bonds_accepted": 0, "angle_from_the_leaving_atom": 78}]}, {"point": "saddle 1", "what": "Between the two ends of its descents, Zr6–Cl10 forms.", "unstable_mode_per_cm": "64i", "that_mode_mostly_changes": ["Zr6–Cl10"], "free_energy_at_25_C_kJ_per_mol": {"ωB97M-V": -153.8, "PBE0-D3(BJ)": -123.0, "r²SCAN-D4": -134.5, "LC-ωPBE-D3(BJ)": -148.0, "ωB97M-V in C-PCM": -206.1}, "energy_without_thermal_terms_by_ωB97M-V_kJ_per_mol": -215.7, "centre": "Zr6", "centre's_charge": 1.75, "centre's_neighbours": [{"atoms": "Zr6–N5", "group": "NH₂(Zr), which leaves", "length_ang": 2.238, "bond_order": 0.53, "charge": -0.96, "hydrogen_bonds_accepted": 0}, {"atoms": "Zr6–O7", "group": "OH", "length_ang": 1.993, "bond_order": 0.89, "charge": -0.85, "hydrogen_bonds_accepted": 0, "angle_from_the_leaving_atom": 133}, {"atoms": "Zr6–O8", "group": "OH", "length_ang": 1.988, "bond_order": 0.91, "charge": -0.83, "hydrogen_bonds_accepted": 0, "angle_from_the_leaving_atom": 88}, {"atoms": "Zr6–O9", "group": "OH", "length_ang": 2.018, "bond_order": 0.79, "charge": -0.83, "hydrogen_bonds_accepted": 1, "angle_from_the_leaving_atom": 108}, {"atoms": "Zr6–Cl10", "group": "Cl", "length_ang": 3.483, "bond_order": 0.1, "charge": -0.81, "hydrogen_bonds_accepted": 1, "angle_from_the_leaving_atom": 69}, {"atoms": "Zr6–O13", "group": "OH₂", "length_ang": 2.279, "bond_order": 0.33, "charge": -0.74, "hydrogen_bonds_accepted": 0, "angle_from_the_leaving_atom": 80}]}, {"point": "intermediate 1", "what": "an intermediate with the bond whole, and a new group other than water on the metal", "molecules": "Zr₂H₁₄NO₉Cl", "free_energy_at_25_C_kJ_per_mol": {"ωB97M-V": -192.7, "PBE0-D3(BJ)": -155.4, "r²SCAN-D4": -171.1, "LC-ωPBE-D3(BJ)": -188.2, "ωB97M-V in C-PCM": -256.3}, "energy_without_thermal_terms_by_ωB97M-V_kJ_per_mol": -252.3, "centre": "Zr6", "centre's_charge": 1.62, "centre's_neighbours": [{"atoms": "Zr6–N5", "group": "NH₂(Zr), which leaves", "length_ang": 2.259, "bond_order": 0.48, "charge": -0.98, "hydrogen_bonds_accepted": 0}, {"atoms": "Zr6–O7", "group": "OH", "length_ang": 1.995, "bond_order": 0.89, "charge": -0.84, "hydrogen_bonds_accepted": 0, "angle_from_the_leaving_atom": 93}, {"atoms": "Zr6–O8", "group": "OH", "length_ang": 2.022, "bond_order": 0.79, "charge": -0.81, "hydrogen_bonds_accepted": 1, "angle_from_the_leaving_atom": 92}, {"atoms": "Zr6–O9", "group": "OH", "length_ang": 2.076, "bond_order": 0.66, "charge": -0.84, "hydrogen_bonds_accepted": 1, "angle_from_the_leaving_atom": 84}, {"atoms": "Zr6–Cl10", "group": "Cl", "length_ang": 2.576, "bond_order": 0.6, "charge": -0.6, "hydrogen_bonds_accepted": 0, "angle_from_the_leaving_atom": 169}, {"atoms": "Zr6–O13", "group": "OH₂", "length_ang": 2.355, "bond_order": 0.28, "charge": -0.7, "hydrogen_bonds_accepted": 0, "angle_from_the_leaving_atom": 85}]}, {"point": "saddle 2", "what": "Between the two ends of its descents, Zr6–N5 breaks.", "unstable_mode_per_cm": "67i", "that_mode_mostly_changes": ["N5–Zr6"], "free_energy_at_25_C_kJ_per_mol": {"ωB97M-V": -144.7, "PBE0-D3(BJ)": -113.6, "r²SCAN-D4": -128.5, "LC-ωPBE-D3(BJ)": -138.3, "ωB97M-V in C-PCM": -200.4}, "energy_without_thermal_terms_by_ωB97M-V_kJ_per_mol": -196.0, "centre": "Zr6", "centre's_charge": 1.68, "centre's_neighbours": [{"atoms": "Zr6–N5", "group": "NH₂(Zr), which leaves", "length_ang": 3.509, "bond_order": 0.04, "charge": -0.95, "hydrogen_bonds_accepted": 0}, {"atoms": "Zr6–O7", "group": "OH", "length_ang": 1.998, "bond_order": 0.86, "charge": -0.86, "hydrogen_bonds_accepted": 0, "angle_from_the_leaving_atom": 68}, {"atoms": "Zr6–O8", "group": "OH", "length_ang": 2.084, "bond_order": 0.64, "charge": -0.85, "hydrogen_bonds_accepted": 1, "angle_from_the_leaving_atom": 74}, {"atoms": "Zr6–O9", "group": "OH", "length_ang": 2.069, "bond_order": 0.66, "charge": -0.84, "hydrogen_bonds_accepted": 1, "angle_from_the_leaving_atom": 82}, {"atoms": "Zr6–Cl10", "group": "Cl", "length_ang": 2.592, "bond_order": 0.57, "charge": -0.62, "hydrogen_bonds_accepted": 0, "angle_from_the_leaving_atom": 82}, {"atoms": "Zr6–O13", "group": "OH", "length_ang": 1.981, "bond_order": 0.92, "charge": -0.83, "hydrogen_bonds_accepted": 0, "angle_from_the_leaving_atom": 179}], "other_imaginary_modes_counted_as_real_per_cm": ["9i"]}, {"point": "the products' complex", "molecules": "ZrH₁₀NO₅⁺ + ZrH₄O₄Cl⁻", "free_energy_at_25_C_kJ_per_mol": {"ωB97M-V": -236.2, "PBE0-D3(BJ)": -206.9, "r²SCAN-D4": -221.3, "LC-ωPBE-D3(BJ)": -234.5, "ωB97M-V in C-PCM": -296.2}, "energy_without_thermal_terms_by_ωB97M-V_kJ_per_mol": -290.4, "centre": "Zr6", "centre's_charge": 1.71, "centre's_neighbours": [{"atoms": "Zr6–N5", "group": "NH₃(Zr), which leaves", "length_ang": 6.291, "bond_order": 0, "charge": -0.81, "hydrogen_bonds_accepted": 0}, {"atoms": "Zr6–O7", "group": "OH", "length_ang": 2.059, "bond_order": 0.68, "charge": -0.84, "hydrogen_bonds_accepted": 1}, {"atoms": "Zr6–O8", "group": "OH", "length_ang": 2.003, "bond_order": 0.86, "charge": -0.86, "hydrogen_bonds_accepted": 0}, {"atoms": "Zr6–O9", "group": "OH", "length_ang": 1.997, "bond_order": 0.83, "charge": -0.83, "hydrogen_bonds_accepted": 1}, {"atoms": "Zr6–Cl10", "group": "Cl", "length_ang": 2.587, "bond_order": 0.57, "charge": -0.62, "hydrogen_bonds_accepted": 0}, {"atoms": "Zr6–O13", "group": "OH", "length_ang": 2.059, "bond_order": 0.68, "charge": -0.83, "hydrogen_bonds_accepted": 1}], "imaginary_modes_counted_as_real_per_cm": ["25i"]}], "barrier": {"at_25_C_kJ_per_mol": {"ωB97M-V": 47.9, "PBE0-D3(BJ)": 41.8, "r²SCAN-D4": 42.6, "LC-ωPBE-D3(BJ)": 49.9, "ωB97M-V in C-PCM": 56.0}, "range_over_the_methods_kJ_per_mol": 14.2, "that_range_as_percent_of_ωB97M-V's_barrier": 30, "by_ωB97M-V_it_runs": "from intermediate 1 to saddle 2", "its_parts_by_ωB97M-V_kJ_per_mol": {"energy_in_a_vacuum": 69.0, "the_continuum": -12.7, "zero_point_energy": -6.7, "thermal_enthalpy": -0.4, "minus_T_times_entropy": -1.3}, "the_same_rise_by_the_structures'_B3LYP-D4_kJ_per_mol": 45.3}, "rates": [{"celsius": 25, "barrier_by_ωB97M-V_kJ_per_mol": 47.9, "log10_of_the_rate_per_second_with_1_mol_per_L_of_etchant_with_its_parts_together": {"ωB97M-V": 4.4, "PBE0-D3(BJ)": 5.5, "r²SCAN-D4": 5.3, "LC-ωPBE-D3(BJ)": 4.1, "ωB97M-V in C-PCM": 3.0}}, {"celsius": 80, "barrier_by_ωB97M-V_kJ_per_mol": 47.8, "log10_of_the_rate_per_second_with_1_mol_per_L_of_etchant_with_its_parts_together": {"ωB97M-V": 5.8, "PBE0-D3(BJ)": 6.7, "r²SCAN-D4": 6.6, "LC-ωPBE-D3(BJ)": 5.5, "ωB97M-V in C-PCM": 4.6}}], "net_reaction": {"about": "That bond's reaction with the neutral reagent, between separate molecules in the continuum with no explicit water, each at 1 mol/L but for water, which is pure. The form of [OH][Zr]([OH])([OH])[NH][Zr]([OH])([OH])[OH] that is used has NH₂(Zr)(Zr) and O(Zr) in place of the named form's NH(Zr)(Zr) and OH(Zr), since none was found that is clearly lower by ωB97M-V. The form of [NH2][Zr]([OH])([OH])[OH] that is used has NH₃(Zr) and O(Zr) in place of the named form's NH₂(Zr) and OH(Zr), since none was found that is clearly lower by ωB97M-V. Against eight measured equilibria, ωB97M-V's net reactions are 28 kJ/mol (109%) too favourable for the four in which HF replaces a borate's OH, and 6 (47%) off on average for the rest.", "smiles": "Cl + [OH][Zr]([OH])([OH])[NH][Zr]([OH])([OH])[OH] >> [NH2][Zr]([OH])([OH])[OH] + [OH][Zr]([OH])([OH])[Cl]", "free_energy_at_25_C_kJ_per_mol": {"ωB97M-V": -116.0, "PBE0-D3(BJ)": -115.6, "r²SCAN-D4": -117.1, "LC-ωPBE-D3(BJ)": -113.2, "CCSD(T)": -119.9, "ωB97M-V in C-PCM": -121.9}, "energy_without_thermal_terms_by_ωB97M-V_kJ_per_mol": -109.5}, "other_saddles_or_held_points": {"about": "These are the structures' own B3LYP-D4 energies, with no thermal terms, above the reactants' complex. None is on the paths above.", "list": [{"between": ["intermediate 1", "a side reaction's product"], "is_a_saddle": true, "energy_kJ_per_mol": 34.8, "changing_bonds_ang": ["Zr–Cl 3.32", "Zr–O 3.58"]}]}, "starts_in_the_search": 11508, "series": ["M(OH)₃–NHM(OH)₃, in which what changes is the element M", "Zr(OH)₃–NHZr(OH)₃ with each etchant"], "structures_ang": {"the separate cluster": ["O -0.404 -3.566 0.684", "Zr -0.203 -1.838 -0.260", "O 1.083 -1.861 -1.751", "O -1.962 -1.108 -0.717", "N 0.526 -0.231 1.050", "Zr 0.048 1.862 0.284", "O 1.466 2.462 -1.020", "O -1.546 1.562 -0.593", "O -0.195 3.187 1.789", "H 0.190 -4.330 0.630", "H 1.026 -1.439 -2.622", "H 0.091 -0.322 1.978", "H 1.539 -0.306 1.209", "H 1.348 2.499 -1.980", "H -1.959 -0.107 -0.762", "H -1.048 3.538 2.081"], "the reactants' complex": ["O 2.211 -1.933 0.551", "Zr 2.192 -0.016 0.051", "O 1.697 0.696 1.886", "O 3.927 0.217 -0.884", "N 0.402 -0.356 -1.191", "Zr -1.692 0.330 -0.412", "O -2.291 0.532 -2.293", "O -0.921 2.193 -0.087", "O -3.479 0.371 0.467", "Cl -0.368 -3.243 1.891", "O 1.659 2.148 -0.551", "O -0.836 -0.163 1.679", "O -1.911 -1.977 -0.432", "H 1.477 -2.434 0.969", "H 1.834 1.626 2.124", "H 4.532 0.972 -0.848", "H 0.337 -1.344 -1.454", "H -1.876 0.526 -3.165", "H -1.072 2.650 0.754", "H -3.913 -0.028 1.232", "H 0.672 2.303 -0.406", "H 0.496 0.155 -2.076", "H 1.857 2.421 -1.460", "H -0.719 -1.125 1.881", "H 0.044 0.251 1.895", "H -2.832 -2.284 -0.394", "H -1.426 -2.489 0.272"], "saddle 1": ["O 2.239 -0.566 2.053", "Zr 1.442 0.532 0.587", "O 0.312 2.029 -0.249", "O 2.998 0.677 -0.646", "N 0.466 -1.124 -0.591", "Zr -1.748 -1.198 -0.906", "O -2.883 -1.665 -2.476", "O -1.767 -2.939 0.055", "O -2.621 -0.087 0.535", "Cl -0.045 -1.103 -3.943", "O 2.080 2.289 1.959", "O -0.425 0.416 1.993", "O -1.279 0.787 -1.921", "H 2.119 -0.636 3.009", "H -0.221 2.678 0.232", "H 3.838 0.198 -0.661", "H 0.755 -2.015 -0.175", "H -2.457 -1.679 -3.351", "H -1.257 -3.380 0.747", "H -3.186 0.671 0.319", "H 1.589 3.126 1.949", "H 0.883 -1.113 -1.531", "H 2.336 2.126 2.881", "H -1.312 0.316 1.549", "H -0.393 -0.256 2.692", "H -0.795 0.551 -2.748", "H -0.669 1.363 -1.361"], "intermediate 1": ["O 1.252 3.264 -1.588", "Zr 1.321 1.709 -0.309", "O 1.666 2.746 1.376", "O 3.155 0.919 -0.520", "N 0.539 -0.065 0.916", "Zr -0.704 -1.829 0.250", "O 0.273 -3.104 1.434", "O 0.358 -2.029 -1.459", "O -2.064 -0.364 -0.309", "Cl -2.497 -3.573 -0.366", "O -0.949 1.938 -0.357", "O 0.880 0.425 -2.215", "O -1.877 -1.520 2.268", "H 0.531 3.709 -2.053", "H 1.624 3.700 1.524", "H 3.454 0.305 -1.205", "H 1.388 -0.446 1.348", "H 0.209 -3.460 2.329", "H 1.042 -2.694 -1.628", "H -3.004 -0.359 -0.086", "H -1.315 2.495 -1.061", "H 0.020 0.356 1.695", "H -1.476 1.062 -0.358", "H 0.710 -0.547 -2.032", "H 0.140 0.730 -2.761", "H -1.913 -2.244 2.914", "H -2.762 -1.122 2.253"], "saddle 2": ["O 1.851 -2.613 0.970", "Zr 1.387 -1.253 -0.409", "O 3.069 -1.162 -1.508", "O 0.789 -2.879 -2.044", "N 1.574 0.363 0.867", "Zr -1.511 2.023 1.073", "O -0.009 3.301 0.756", "O -1.898 0.018 1.490", "O -1.576 1.515 -0.932", "Cl -0.910 2.091 3.593", "O 0.426 0.201 -1.861", "O -0.791 -1.652 -0.061", "O -3.236 2.986 1.227", "H 1.374 -3.060 1.681", "H 3.238 -1.605 -2.351", "H 1.514 -3.361 -2.472", "H 1.763 0.319 1.868", "H 0.831 3.449 1.210", "H -1.805 -0.286 2.404", "H 1.005 0.799 -2.359", "H -0.368 0.751 -1.526", "H 1.533 1.343 0.587", "H -2.378 1.099 -1.283", "H -1.377 -1.798 -0.819", "H -1.270 -0.987 0.571", "H 0.122 -3.547 -1.817", "H -3.348 3.944 1.145"], "the products' complex": ["O -2.343 -1.547 -2.392", "Zr -0.676 -1.300 -1.334", "O 0.477 -2.627 -2.313", "O -0.063 0.466 -1.991", "N -1.460 -3.109 0.051", "Zr 1.106 2.566 0.938", "O -0.895 2.126 1.143", "O 2.262 3.470 2.302", "O 1.822 2.169 -0.883", "Cl 0.274 4.922 0.267", "O -1.644 -0.211 0.392", "O 0.994 -1.371 0.220", "O 1.531 0.691 1.674", "H -3.040 -2.208 -2.495", "H 1.407 -2.835 -2.151", "H 0.633 1.090 -1.688", "H -0.833 -3.309 0.835", "H -1.564 2.810 0.994", "H 2.175 4.389 2.589", "H 2.582 2.543 -1.351", "H -1.356 0.728 0.680", "H -2.390 -2.960 0.451", "H -1.957 -0.660 1.191", "H 1.211 -0.564 0.802", "H 1.836 -1.771 -0.042", "H -1.520 -3.970 -0.500", "H 1.431 0.474 2.613"]}, "run_times": ["search by a learned potential (OrbMol-v2) plus a model of solvation (27 atoms): 570 s on 32 vCPUs (Intel Xeon).", "convergence of saddles, with the descents to their ends, by B3LYP-D4 in C-PCM water, in PySCF, 3 runs (27 atoms): 1,012 to 2,141 s each on 16 vCPUs (AMD EPYC).", "relaxation of the lowest candidates by B3LYP-D4 in C-PCM water, in PySCF, 3 runs (27 atoms): 519 to 1,325 s each on 16 vCPUs (AMD EPYC).", "search by a learned potential (OrbMol-v2) plus a model of solvation, 10 runs (10 to 27 atoms): 28 to 1,477 s each on 16 vCPUs (AMD EPYC, Intel Xeon).", "vibrations by B3LYP-D4 in C-PCM water, in PySCF, 5 runs (27 atoms): 702 to 813 s each on 32 vCPUs (AMD EPYC, Intel Xeon).", "def2-TZVPD single points in PySCF, in four functionals in SMD water, and in ωB97M-V also in C-PCM and a vacuum, 6 runs (27 atoms): 757 to 955 s each on 8 vCPUs (AMD EPYC).", "relaxation of the lowest candidates by B3LYP-D4 in C-PCM water, in PySCF, 2 runs (16 atoms): 398 to 1,975 s each on 8 vCPUs (AMD EPYC).", "vibrations by B3LYP-D4 in C-PCM water, in PySCF, 2 runs (16 atoms): 328 to 450 s each on 16 vCPUs (AMD EPYC, Intel Xeon).", "def2-TZVPD single points in PySCF, in four functionals in SMD water, and in ωB97M-V also in C-PCM and a vacuum, 6 runs (2 to 16 atoms): 9 to 587 s each on 4 vCPUs (AMD EPYC).", "relaxation of the lowest candidates by B3LYP-D4 in C-PCM water, in PySCF, 4 runs (2 to 11 atoms): 16 to 324 s each on 4 vCPUs (AMD EPYC).", "vibrations by B3LYP-D4 in C-PCM water, in PySCF, 4 runs (2 to 11 atoms): 7 to 170 s each on 4 vCPUs (AMD EPYC).", "search by a learned potential (OrbMol-v2) plus a model of solvation, 3 runs (2 to 10 atoms): 9 to 226 s each on 4 vCPUs (AMD EPYC)."]}